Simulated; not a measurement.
{"formula": "SrAgAs", "space_group": "P6_3/mmc", "property": "orbital make-up of the electronic states", "method": {"name": "r²SCAN, with Löwdin's projections of the states", "program": "our DFT code", "known_error": "In our tests on 61 crystals, our DFT code and VASP agreed within 0.05 eV on a centre and 1 point on a share nine times in ten, but another choice of orbitals often changes a share by 10 to 60% of itself, and typically moves a centre by 0.1 eV, or by 0.3 for an early metal's d and 0.7 for a metal's p."}, "notes": ["Our DFT code projects the states on free atoms' orbitals, made orthogonal by Löwdin's method, and our own script averages over energy, so counts and shares are approximate.", "A shell's centre is the mean energy of the middle 80% of its filled states, over all its element's atoms, and its marks are the means around their 10% and 90% points. Its count includes its share of the bonds, so a formally empty shell has one too.", "Energies are from the valence-band top, and states are counted down to −12 eV, or −17 for As 4s and As 4p. A shell may have gaps between its marks, so its centre is a mean and needn't be a level. Weight in a distant band can pull a mark far out, and the centre too.", "The shares of the highest filled and the lowest empty state are means over any states that are degenerate with them. Those within 0.3 eV can differ, since a flatter band nearby can outweigh that state.", "The empty d shell of Sr is projected on for the shares, and not for the counts.", "The d shell of Sr is wide enough to take in part of the neighbours' states, so its weight in the filled states can be too high."], "caution": "Some of these results are doubtful; see the notes after them.", "values": {"filled_shells": {"Ag 4d": {"electrons_per_atom": 9.9, "centre_eV": -5.45, "lower_mark_eV": -6.0, "upper_mark_eV": -4.3}, "As 4s": {"electrons_per_atom": 1.8, "centre_eV": -11.21, "lower_mark_eV": -11.5, "upper_mark_eV": -7.9}, "As 4p": {"electrons_per_atom": 4.7, "centre_eV": -2.76, "lower_mark_eV": -5.8, "upper_mark_eV": -1.4}}, "shares_within_0.3_eV_of_the_valence_band_top_percent": {"As 4p": 72, "Ag 4d": 15, "Sr 4d": 7, "the rest": 5}, "shares_within_0.3_eV_of_the_conduction_band_bottom_percent": {"As 4s": 36, "As 4p": 9, "Sr 4d": 5, "Ag 4d": 2, "the rest": 48}, "shares_of_the_highest_filled_state_percent": {"As 4p": 79, "Ag 4d": 16, "the rest": 5}, "shares_of_the_lowest_empty_state_percent": {"As 4s": 43, "Ag 4d": 2, "Sr 4d": 2, "the rest": 53}}, "structure": {"cell": {"a": 4.537, "c": 8.381}, "sites": [["Sr", "2a", 0, 0, 0], ["Ag", "2c", "1/3", "2/3", 0.25], ["As", "2d", "1/3", "2/3", 0.75]], "relaxed_in": "r²SCAN", "starting_structure": "a measured one from the Crystallography Open Database"}, "ground_state": {"method": "r²SCAN", "program": "our DFT code", "energy_above_hull_meV_per_atom": 0, "magnetic_order": "none"}, "notes_on_the_results": {"notes": ["At the conduction-band bottom the band is so light that few k-points lie near it, so the shares within 0.3 eV of it may be off by 10 points.", "The rest of the states lies in shells that aren't named, such as most elements' outer s, or in no orbital, as between the atoms. At the conduction-band bottom it is so large that the named shells are a poor description. Most metals' empty p shells aren't projected on, so their neighbours' counts and shares take in part of that weight.", "The remaining notes are on the crystal's structure and ground state.", "Learned potentials relaxed some other structures of this formula and put them higher, and DFT didn't calculate them, so one may still be lower.", "In r²SCAN, a gap as narrow as this crystal's is often half the real one, or less."]}, "run_times": {"this_property": ["Our DFT code, r²SCAN single point with density of states, 2 runs (6 atoms, 256 k-points, 1,372-point k-mesh for the density of states): 10 to 22 s each on 4 vCPUs.", "Of these, the runs added for the analysis of the shells used 88 vCPU-seconds.", "Of these, the runs added for the analysis of the band edges used 40 vCPU-seconds."]}}